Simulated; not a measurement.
{"material": "amorphous GeSiO₄ on 4H-SiC", "family": "amorphous insulators on GaN and silicon carbide", "design": {"channel": "4H-SiC", "host": "Ge", "guest": "Si", "share": 0.5, "nitrogen": 0}, "what": "one periodic stack of amorphous GeSiO₄ and 4H-SiC(0001), with two interfaces", "formula": "C120Ge18H24O84Si138", "method": "Quenched from the melt with the learned potential PET-MAD, and partly relaxed in r²SCAN with the channel's inner planes held. The barriers use this stack's line-up, HSE06 edges for the channel, and dielectric-dependent PBE0 edges for the vibrating glass. The channel is two mirrored halves, whose backs are capped with hydrogen and face each other across a gap.", "check_against_measurements": {"summary": "Barriers for holes were compared with 18 photoemission values from three groups, mostly of simple oxides on GaN. A change of insulator within one group's values was 0.63 eV off, against 1.03 eV for predicting no change, but among the metal oxides alone it was hardly better than predicting no change. Barriers for electrons failed the same check (1.6 eV off, no better than no change), and oxynitrides, the interface's own dipole and the other properties are unchecked.", "properties": {"barrier for holes": {"bar": "missed, with an error in a change of 0.63 eV, where 0.5 was allowed and predicting no change gives 1.03", "least_change_taken_as_resolved": "0.65 eV"}}, "failed": {"barrier for electrons": "an error in a change of 1.63 eV, against a bar of 0.50 and 1.60 for predicting no change"}}, "known_limit": "Against 12 measured cases on GaN and SiC, ten of this method's conduction edges were within about 0.8 eV, as often high as low. MgO's was about 3 eV too low, and that of an oxide of Al and Ti 1.5 eV too high. So a change in the barrier for electrons between insulators was no better than predicting none.", "caveats": ["By our own rule, a cell is partly crystallised if its cations' strongest Bragg peak is over half a perfect crystal's. Glassy ones have 0.15 to 0.4 of it, and some lie between.", "The hybrid's gaps of these glasses can miss those of real films by about 2 eV either way. Silica's is 9.9 eV against a measured 8.9 (Afanas'ev and Stesmans, 2000), and MgO's barriers on GaN are 2.3 eV for holes and 0.1 for electrons, against a measured 1.2 and 2.8 (Supardan and colleagues, 2019)."], "against_photoemission": "This very pair wasn't compared. In the check's SiO₂ on 4H-SiC, the insulator's conduction edge over the channel's valence edge is 0.13 eV above one group's measured value, and the barrier for holes is 0.88 eV above one group's measured value. This design may miss by another amount.", "quench_ps": 13.8, "partly_crystallised": false, "strongest_bragg_peak_of_the_cations": 0.287, "barriers_ev": {"electrons": 1.937, "holes": 3.141}, "r2scan_gap_at_one_k_point_ev": 0.003, "largest_force_left_ev_angstrom": 0.079, "structure_from_learned_potential": {"lattice_angstrom": [[9.228, 5.328, 0.0], [-9.228, 5.328, 0.0], [0.0, 0.0, 48.61]], "sites_fractional": [["Si", 0.0002, 0.5061, 0.5636], ["Si", 0.1706, 0.8414, 0.564], ["Si", 0.9979, 0.0012, 0.5635], ["Si", 0.1668, 0.3356, 0.5623], ["Si", 0.3321, 0.6641, 0.565], ["Si", 0.3379, 0.1691, 0.5634], ["Si", 0.4965, 0.502, 0.5636], ["Si", 0.6648, 0.8369, 0.5629], ["Si", 0.4968, 0.0067, 0.5644], ["Si", 0.6741, 0.3468, 0.5656], ["Si", 0.8327, 0.6722, 0.561], ["Si", 0.8326, 0.1707, 0.5642], ["C", 0.1689, 0.6709, 0.5517], ["C", 0.3332, 0.0032, 0.5491], ["C", 0.1665, 0.1673, 0.5511], ["C", 0.3328, 0.502, 0.5493], ["C", 0.4972, 0.8358, 0.5519], ["C", 0.5043, 0.3393, 0.5513], ["C", 0.6629, 0.6688, 0.5498], ["C", 0.8325, 0.0037, 0.5503], ["C", 0.6674, 0.1742, 0.5518], ["C", 0.8357, 0.5062, 0.5497], ["C", 0.002, 0.8376, 0.5499], ["C", 0.9996, 0.3372, 0.5508], ["Si", 0.1674, 0.6675, 0.5126], ["Si", 0.3332, 0.0003, 0.5116], ["Si", 0.1665, 0.1662, 0.5122], ["Si", 0.3335, 0.5006, 0.5116], ["Si", 0.499, 0.8335, 0.5127], ["Si", 0.5013, 0.3343, 0.5125], ["Si", 0.6653, 0.6666, 0.5116], ["Si", 0.8331, 0.0008, 0.512], ["Si", 0.6665, 0.1683, 0.5128], ["Si", 0.8334, 0.5004, 0.5116], ["Si", 0.0009, 0.8344, 0.5117], ["Si", 0.9997, 0.334, 0.5121], ["C", 0.1667, 0.5, 0.4991], ["C", 0.3333, 0.8333, 0.4991], ["C", 0.1667, 1.0, 0.4991], ["C", 0.3333, 0.3333, 0.4991], ["C", 0.5, 0.6667, 0.4991], ["C", 0.5, 0.1667, 0.4991], ["C", 0.6667, 0.5, 0.4991], ["C", 0.8333, 0.8333, 0.4991], ["C", 0.6667, 1.0, 0.4991], ["C", 0.8333, 0.3333, 0.4991], ["C", 0.0, 0.6667, 0.4991], ["C", 0.0, 0.1667, 0.4991], ["Si", 0.1667, 0.5, 0.4602], ["Si", 0.3333, 0.8333, 0.4602], ["Si", 0.1667, 1.0, 0.4602], ["Si", 0.3333, 0.3333, 0.4602], ["Si", 0.5, 0.6667, 0.4602], ["Si", 0.5, 0.1667, 0.4602], ["Si", 0.6667, 0.5, 0.4602], ["Si", 0.8333, 0.8333, 0.4602], ["Si", 0.6667, 1.0, 0.4602], ["Si", 0.8333, 0.3333, 0.4602], ["Si", 0.0, 0.6667, 0.4602], ["Si", 0.0, 0.1667, 0.4602], ["C", 0.1667, 0.6667, 0.4472], ["C", 0.3333, 0.0, 0.4472], ["C", 0.1667, 0.1667, 0.4472], ["C", 0.3333, 0.5, 0.4472], ["C", 0.5, 0.8333, 0.4472], ["C", 0.5, 0.3333, 0.4472], ["C", 0.6667, 0.6667, 0.4472], ["C", 0.8333, 0.0, 0.4472], ["C", 0.6667, 0.1667, 0.4472], ["C", 0.8333, 0.5, 0.4472], ["C", 0.0, 0.8333, 0.4472], ["C", 0.0, 0.3333, 0.4472], ["Si", 0.1667, 0.6667, 0.4084], ["Si", 0.3333, 0.0, 0.4084], ["Si", 0.1667, 0.1667, 0.4084], ["Si", 0.3333, 0.5, 0.4084], ["Si", 0.5, 0.8333, 0.4084], ["Si", 0.5, 0.3333, 0.4084], ["Si", 0.6667, 0.6667, 0.4084], ["Si", 0.8333, 0.0, 0.4084], ["Si", 0.6667, 0.1667, 0.4084], ["Si", 0.8333, 0.5, 0.4084], ["Si", 0.0, 0.8333, 0.4084], ["Si", 0.0, 0.3333, 0.4084], ["C", 1.0, 0.5, 0.3955], ["C", 0.1667, 0.8333, 0.3955], ["C", 0.0, 0.0, 0.3955], ["C", 0.1667, 0.3333, 0.3955], ["C", 0.3333, 0.6667, 0.3955], ["C", 0.3333, 0.1667, 0.3955], ["C", 0.5, 0.5, 0.3955], ["C", 0.6667, 0.8333, 0.3955], ["C", 0.5, 1.0, 0.3955], ["C", 0.6667, 0.3333, 0.3955], ["C", 0.8333, 0.6667, 0.3955], ["C", 0.8333, 0.1667, 0.3955], ["Si", 1.0, 0.5, 0.3566], ["Si", 0.1667, 0.8333, 0.3566], ["Si", 0.0, 0.0, 0.3566], ["Si", 0.1667, 0.3333, 0.3566], ["Si", 0.3333, 0.6667, 0.3566], ["Si", 0.3333, 0.1667, 0.3566], ["Si", 0.5, 0.5, 0.3566], ["Si", 0.6667, 0.8333, 0.3566], ["Si", 0.5, 1.0, 0.3566], ["Si", 0.6667, 0.3333, 0.3566], ["Si", 0.8333, 0.6667, 0.3566], ["Si", 0.8333, 0.1667, 0.3566], ["C", 0.1667, 0.6667, 0.3436], ["C", 0.3333, 0.0, 0.3436], ["C", 0.1667, 0.1667, 0.3436], ["C", 0.3333, 0.5, 0.3436], ["C", 0.5, 0.8333, 0.3436], ["C", 0.5, 0.3333, 0.3436], ["C", 0.6667, 0.6667, 0.3436], ["C", 0.8333, 0.0, 0.3436], ["C", 0.6667, 0.1667, 0.3436], ["C", 0.8333, 0.5, 0.3436], ["C", 0.0, 0.8333, 0.3436], ["C", 0.0, 0.3333, 0.3436], ["H", 0.1667, 0.6667, 0.3216], ["H", 0.3333, 0.0, 0.3216], ["H", 0.1667, 0.1667, 0.3216], ["H", 0.3333, 0.5, 0.3216], ["H", 0.5, 0.8333, 0.3216], ["H", 0.5, 0.3333, 0.3216], ["H", 0.6667, 0.6667, 0.3216], ["H", 0.8333, 0.0, 0.3216], ["H", 0.6667, 0.1667, 0.3216], ["H", 0.8333, 0.5, 0.3216], ["H", 0.0, 0.8333, 0.3216], ["H", 0.0, 0.3333, 0.3216], ["Si", 0.9999, 0.4989, 0.0008], ["Si", 0.1611, 0.8291, 0.9995], ["Si", 0.0004, 0.0066, 0.9984], ["Si", 0.161, 0.329, 0.998], ["Si", 0.3351, 0.6689, 0.9985], ["Si", 0.3343, 0.1668, 0.9996], ["Si", 0.4997, 0.4967, 0.9992], ["Si", 0.6725, 0.8314, 0.9995], ["Si", 0.5019, 0.9963, 0.9986], ["Si", 0.6674, 0.3329, 0.0011], ["Si", 0.8327, 0.6644, 0.0013], ["Si", 0.8335, 0.1684, 0.0009], ["C", 0.1682, 0.6669, 0.013], ["C", 0.3325, 0.9968, 0.0112], ["C", 0.1683, 0.1673, 0.0125], ["C", 0.3316, 0.4987, 0.0107], ["C", 0.5033, 0.8319, 0.0123], ["C", 0.4996, 0.3322, 0.0137], ["C", 0.6652, 0.663, 0.0129], ["C", 0.8335, 0.0002, 0.0132], ["C", 0.6645, 0.1643, 0.0128], ["C", 0.8337, 0.4986, 0.0142], ["C", 0.9987, 0.8368, 0.0125], ["C", 0.0006, 0.3344, 0.0136], ["Si", 0.1673, 0.6668, 0.0516], ["Si", 0.333, 0.9992, 0.051], ["Si", 0.1668, 0.1668, 0.0513], ["Si", 0.3325, 0.4995, 0.0507], ["Si", 0.5007, 0.8332, 0.0513], ["Si", 0.4996, 0.3333, 0.0519], ["Si", 0.6661, 0.6658, 0.0517], ["Si", 0.8334, 0.9998, 0.0516], ["Si", 0.666, 0.1658, 0.0517], ["Si", 0.8334, 0.4996, 0.0523], ["Si", 0.0, 0.8348, 0.0514], ["Si", 0.0005, 0.3338, 0.0519], ["C", 0.1667, 0.5, 0.0646], ["C", 0.3333, 0.8333, 0.0646], ["C", 0.1667, 1.0, 0.0646], ["C", 0.3333, 0.3333, 0.0646], ["C", 0.5, 0.6667, 0.0646], ["C", 0.5, 0.1667, 0.0646], ["C", 0.6667, 0.5, 0.0646], ["C", 0.8333, 0.8333, 0.0646], ["C", 0.6667, 1.0, 0.0646], ["C", 0.8333, 0.3333, 0.0646], ["C", 0.0, 0.6667, 0.0646], ["C", 0.0, 0.1667, 0.0646], ["Si", 0.1667, 0.5, 0.1036], ["Si", 0.3333, 0.8333, 0.1036], ["Si", 0.1667, 1.0, 0.1036], ["Si", 0.3333, 0.3333, 0.1036], ["Si", 0.5, 0.6667, 0.1036], ["Si", 0.5, 0.1667, 0.1036], ["Si", 0.6667, 0.5, 0.1036], ["Si", 0.8333, 0.8333, 0.1036], ["Si", 0.6667, 1.0, 0.1036], ["Si", 0.8333, 0.3333, 0.1036], ["Si", 0.0, 0.6667, 0.1036], ["Si", 0.0, 0.1667, 0.1036], ["C", 0.1667, 0.6667, 0.1166], ["C", 0.3333, 0.0, 0.1166], ["C", 0.1667, 0.1667, 0.1166], ["C", 0.3333, 0.5, 0.1166], ["C", 0.5, 0.8333, 0.1166], ["C", 0.5, 0.3333, 0.1166], ["C", 0.6667, 0.6667, 0.1166], ["C", 0.8333, 0.0, 0.1166], ["C", 0.6667, 0.1667, 0.1166], ["C", 0.8333, 0.5, 0.1166], ["C", 0.0, 0.8333, 0.1166], ["C", 0.0, 0.3333, 0.1166], ["Si", 0.1667, 0.6667, 0.1554], ["Si", 0.3333, 0.0, 0.1554], ["Si", 0.1667, 0.1667, 0.1554], ["Si", 0.3333, 0.5, 0.1554], ["Si", 0.5, 0.8333, 0.1554], ["Si", 0.5, 0.3333, 0.1554], ["Si", 0.6667, 0.6667, 0.1554], ["Si", 0.8333, 0.0, 0.1554], ["Si", 0.6667, 0.1667, 0.1554], ["Si", 0.8333, 0.5, 0.1554], ["Si", 0.0, 0.8333, 0.1554], ["Si", 0.0, 0.3333, 0.1554], ["C", 1.0, 0.5, 0.1682], ["C", 0.1667, 0.8333, 0.1682], ["C", 0.0, 0.0, 0.1682], ["C", 0.1667, 0.3333, 0.1682], ["C", 0.3333, 0.6667, 0.1682], ["C", 0.3333, 0.1667, 0.1682], ["C", 0.5, 0.5, 0.1682], ["C", 0.6667, 0.8333, 0.1682], ["C", 0.5, 1.0, 0.1682], ["C", 0.6667, 0.3333, 0.1682], ["C", 0.8333, 0.6667, 0.1682], ["C", 0.8333, 0.1667, 0.1682], ["Si", 1.0, 0.5, 0.2072], ["Si", 0.1667, 0.8333, 0.2072], ["Si", 0.0, 0.0, 0.2072], ["Si", 0.1667, 0.3333, 0.2072], ["Si", 0.3333, 0.6667, 0.2072], ["Si", 0.3333, 0.1667, 0.2072], ["Si", 0.5, 0.5, 0.2072], ["Si", 0.6667, 0.8333, 0.2072], ["Si", 0.5, 1.0, 0.2072], ["Si", 0.6667, 0.3333, 0.2072], ["Si", 0.8333, 0.6667, 0.2072], ["Si", 0.8333, 0.1667, 0.2072], ["C", 0.1667, 0.6667, 0.2202], ["C", 0.3333, 0.0, 0.2202], ["C", 0.1667, 0.1667, 0.2202], ["C", 0.3333, 0.5, 0.2202], ["C", 0.5, 0.8333, 0.2202], ["C", 0.5, 0.3333, 0.2202], ["C", 0.6667, 0.6667, 0.2202], ["C", 0.8333, 0.0, 0.2202], ["C", 0.6667, 0.1667, 0.2202], ["C", 0.8333, 0.5, 0.2202], ["C", 0.0, 0.8333, 0.2202], ["C", 0.0, 0.3333, 0.2202], ["H", 0.1667, 0.6667, 0.2422], ["H", 0.3333, 0.0, 0.2422], ["H", 0.1667, 0.1667, 0.2422], ["H", 0.3333, 0.5, 0.2422], ["H", 0.5, 0.8333, 0.2422], ["H", 0.5, 0.3333, 0.2422], ["H", 0.6667, 0.6667, 0.2422], ["H", 0.8333, 0.0, 0.2422], ["H", 0.6667, 0.1667, 0.2422], ["H", 0.8333, 0.5, 0.2422], ["H", 0.0, 0.8333, 0.2422], ["H", 0.0, 0.3333, 0.2422], ["O", 0.8351, 0.1744, 0.597], ["O", 0.2563, 0.9723, 0.7736], ["O", 0.7792, 0.2047, 0.7431], ["Ge", 0.5305, 0.0143, 0.6641], ["O", 0.9574, 0.6378, 0.9226], ["O", 0.6738, 0.3425, 0.8721], ["O", 0.8318, 0.9725, 0.7322], ["Ge", 0.5098, 0.3299, 0.9525], ["O", 0.8002, 0.0461, 0.7799], ["Si", 0.8576, 0.4794, 0.6184], ["O", 0.9966, 0.2145, 0.6433], ["O", 0.846, 0.6567, 0.968], ["Ge", 0.5684, 0.2129, 0.8969], ["Ge", 0.8778, 0.5996, 0.7153], ["O", 0.3422, 0.6829, 0.9649], ["O", 0.7187, 0.4091, 0.7817], ["O", 0.4701, 0.2367, 0.8052], ["Ge", 0.4342, 0.8337, 0.9427], ["O", 0.1618, 0.1789, 0.6794], ["Si", 0.8462, 0.0983, 0.8495], ["O", 0.605, 0.7269, 0.7091], ["O", 0.6194, 0.717, 0.7629], ["O", 0.5366, 0.0125, 0.7885], ["Ge", 0.0306, 0.573, 0.8121], ["O", 0.004, 0.6933, 0.7908], ["Si", 0.5967, 0.4089, 0.8033], ["O", 0.3077, 0.8487, 0.9228], ["O", 0.6883, 0.8174, 0.9665], ["O", 0.6724, 0.8348, 0.5965], ["O", 0.0862, 0.8854, 0.9004], ["O", 0.2939, 0.0429, 0.6926], ["Si", 0.2535, 0.91, 0.8978], ["O", 0.0391, 0.8708, 0.6715], ["Ge", 0.16, 0.5452, 0.7138], ["O", 0.337, 0.6802, 0.7202], ["O", 0.9769, 0.9845, 0.5969], ["O", 0.5574, 0.8082, 0.9225], ["O", 0.4716, 0.4964, 0.5971], ["O", 0.8082, 0.6238, 0.6846], ["O", 0.8472, 0.6411, 0.8752], ["O", 0.5091, 0.1863, 0.7498], ["O", 0.4815, 0.0134, 0.5967], ["O", 0.2999, 0.4418, 0.6425], ["O", 0.661, 0.3326, 0.9676], ["O", 0.8253, 0.0193, 0.9297], ["Si", 0.1537, 0.4228, 0.773], ["Si", 0.7408, 0.0382, 0.7485], ["Ge", 0.4529, 0.2192, 0.7001], ["O", 0.4999, 0.8674, 0.6838], ["O", 0.108, 0.4271, 0.7413], ["O", 0.8469, 0.179, 0.9681], ["Si", 0.2615, 0.8279, 0.8409], ["O", 0.5201, 0.5007, 0.7945], ["Ge", 0.8221, 0.8305, 0.6103], ["O", 0.3517, 0.1792, 0.9658], ["O", 0.9893, 0.5124, 0.5968], ["O", 0.5192, 0.7631, 0.8068], ["O", 0.3232, 0.5471, 0.7768], ["O", 0.1803, 0.9128, 0.8287], ["O", 0.3257, 0.6292, 0.5982], ["O", 0.9782, 0.132, 0.8282], ["Ge", 0.6982, 0.3079, 0.7514], ["Si", 0.9209, 0.7401, 0.9029], ["O", 0.181, 0.3464, 0.5954], ["O", 0.7487, 0.4239, 0.7237], ["Si", 0.974, 0.1689, 0.95], ["O", 0.2293, 0.7997, 0.8727], ["O", 0.433, 0.9206, 0.8363], ["O", 0.5048, 0.4826, 0.9654], ["O", 0.5742, 0.1721, 0.6822], ["Ge", 0.9736, 0.101, 0.7932], ["O", 0.2269, 0.0662, 0.6386], ["Si", 0.5519, 0.9254, 0.8152], ["O", 0.7086, 0.3903, 0.5985], ["Si", 0.7801, 0.4929, 0.8564], ["O", 0.5324, 0.3283, 0.9177], ["O", 0.7982, 0.7695, 0.9174], ["O", 0.9918, 0.9488, 0.7873], ["O", 0.9976, 0.0342, 0.9653], ["O", 0.1299, 0.8005, 0.9662], ["O", 0.6858, 0.0458, 0.6453], ["Ge", 0.3241, 0.0097, 0.6162], ["O", 0.8649, 0.7246, 0.7369], ["O", 0.0387, 0.4431, 0.7919], ["O", 0.5074, 0.9862, 0.965], ["O", 0.7018, 0.0203, 0.8307], ["O", 0.376, 0.938, 0.6439], ["Si", 0.3215, 0.4807, 0.6104], ["O", 0.9124, 0.6242, 0.637], ["Ge", 0.1052, 0.8823, 0.7956], ["Si", 0.7198, 0.8469, 0.9335], ["O", 0.8745, 0.2417, 0.8665], ["O", 0.8247, 0.6824, 0.5941], ["O", 0.8372, 0.358, 0.6405], ["O", 0.8043, 0.7953, 0.6447], ["O", 0.9979, 0.2556, 0.9202], ["Si", 0.5025, 0.8014, 0.7129], ["O", 0.1327, 0.442, 0.6842], ["O", 0.6771, 0.49, 0.8313], ["O", 0.9959, 0.5155, 0.9673], ["O", 0.6678, 0.1345, 0.9085], ["O", 0.9162, 0.4979, 0.8399], ["Si", 0.4949, 0.6332, 0.7858], ["O", 0.3851, 0.0744, 0.89], ["O", 0.2073, 0.6779, 0.8242], ["O", 0.575, 0.9278, 0.737], ["O", 0.3538, 0.1672, 0.5959], ["O", 0.8282, 0.001, 0.8766], ["O", 0.0519, 0.6268, 0.711], ["Ge", 0.841, 0.1455, 0.8997], ["Si", 0.9854, 0.6519, 0.955], ["Ge", 0.1492, 0.3183, 0.6633], ["O", 0.1292, 0.3054, 0.9654], ["Ge", 0.4346, 0.0969, 0.7816], ["O", 0.181, 0.8599, 0.597], ["Si", 0.8977, 0.7296, 0.6596], ["Ge", 0.8342, 0.1974, 0.6328], ["O", 0.1182, 0.2565, 0.7782], ["Si", 0.1785, 0.0365, 0.6703], ["Ge", 0.7373, 0.7803, 0.7349]]}, "structure_after_r2scan": {"lattice_angstrom": [[9.228, 5.328, 0.0], [-9.228, 5.328, 0.0], [0.0, 0.0, 48.61]], "sites_fractional": [["Si", 0.0004, 0.5043, 0.5639], ["Si", 0.1708, 0.8397, 0.5645], ["Si", 0.9987, 0.0, 0.564], ["Si", 0.1671, 0.3346, 0.5627], ["Si", 0.3325, 0.6636, 0.5653], ["Si", 0.3387, 0.1688, 0.5639], ["Si", 0.4973, 0.5013, 0.5639], ["Si", 0.6658, 0.8357, 0.5636], ["Si", 0.4987, 0.0058, 0.5647], ["Si", 0.6744, 0.3452, 0.5658], ["Si", 0.8333, 0.6705, 0.5616], ["Si", 0.8335, 0.169, 0.5645], ["C", 0.1686, 0.6692, 0.552], ["C", 0.3333, 0.0016, 0.5495], ["C", 0.1666, 0.1661, 0.5515], ["C", 0.3326, 0.5007, 0.5496], ["C", 0.4977, 0.8344, 0.5523], ["C", 0.504, 0.3378, 0.5516], ["C", 0.6632, 0.6674, 0.5502], ["C", 0.8326, 0.0022, 0.5506], ["C", 0.6676, 0.1722, 0.5521], ["C", 0.8356, 0.5045, 0.55], ["C", 0.002, 0.8359, 0.5503], ["C", 0.9994, 0.3353, 0.5511], ["Si", 0.1676, 0.6676, 0.5127], ["Si", 0.3336, 0.0005, 0.5118], ["Si", 0.1668, 0.1662, 0.5124], ["Si", 0.3338, 0.5008, 0.5117], ["Si", 0.4995, 0.8335, 0.5128], ["Si", 0.5016, 0.3345, 0.5126], ["Si", 0.6656, 0.6666, 0.5119], ["Si", 0.8336, 0.0008, 0.5122], ["Si", 0.667, 0.1683, 0.5128], ["Si", 0.8338, 0.5006, 0.5118], ["Si", 0.0014, 0.8344, 0.512], ["Si", 1.0, 0.3339, 0.5123], ["C", 0.1667, 0.5, 0.4991], ["C", 0.3333, 0.8333, 0.4991], ["C", 0.1667, 1.0, 0.4991], ["C", 0.3333, 0.3333, 0.4991], ["C", 0.5, 0.6667, 0.4991], ["C", 0.5, 0.1667, 0.4991], ["C", 0.6667, 0.5, 0.4991], ["C", 0.8333, 0.8333, 0.4991], ["C", 0.6667, 1.0, 0.4991], ["C", 0.8333, 0.3333, 0.4991], ["C", 0.0, 0.6667, 0.4991], ["C", 0.0, 0.1667, 0.4991], ["Si", 0.1667, 0.5, 0.4602], ["Si", 0.3333, 0.8333, 0.4602], ["Si", 0.1667, 1.0, 0.4602], ["Si", 0.3333, 0.3333, 0.4602], ["Si", 0.5, 0.6667, 0.4602], ["Si", 0.5, 0.1667, 0.4602], ["Si", 0.6667, 0.5, 0.4602], ["Si", 0.8333, 0.8333, 0.4602], ["Si", 0.6667, 1.0, 0.4602], ["Si", 0.8333, 0.3333, 0.4602], ["Si", 0.0, 0.6667, 0.4602], ["Si", 0.0, 0.1667, 0.4602], ["C", 0.1667, 0.6667, 0.4472], ["C", 0.3333, 0.0, 0.4472], ["C", 0.1667, 0.1667, 0.4472], ["C", 0.3333, 0.5, 0.4472], ["C", 0.5, 0.8333, 0.4472], ["C", 0.5, 0.3333, 0.4472], ["C", 0.6667, 0.6667, 0.4472], ["C", 0.8333, 0.0, 0.4472], ["C", 0.6667, 0.1667, 0.4472], ["C", 0.8333, 0.5, 0.4472], ["C", 0.0, 0.8333, 0.4472], ["C", 0.0, 0.3333, 0.4472], ["Si", 0.1667, 0.6667, 0.4084], ["Si", 0.3333, 0.0, 0.4084], ["Si", 0.1667, 0.1667, 0.4084], ["Si", 0.3333, 0.5, 0.4084], ["Si", 0.5, 0.8333, 0.4084], ["Si", 0.5, 0.3333, 0.4084], ["Si", 0.6667, 0.6667, 0.4084], ["Si", 0.8333, 0.0, 0.4084], ["Si", 0.6667, 0.1667, 0.4084], ["Si", 0.8333, 0.5, 0.4084], ["Si", 0.0, 0.8333, 0.4084], ["Si", 0.0, 0.3333, 0.4084], ["C", 1.0, 0.5, 0.3955], ["C", 0.1667, 0.8333, 0.3955], ["C", 0.0, 0.0, 0.3955], ["C", 0.1667, 0.3333, 0.3955], ["C", 0.3333, 0.6667, 0.3955], ["C", 0.3333, 0.1667, 0.3955], ["C", 0.5, 0.5, 0.3955], ["C", 0.6667, 0.8333, 0.3955], ["C", 0.5, 1.0, 0.3955], ["C", 0.6667, 0.3333, 0.3955], ["C", 0.8333, 0.6667, 0.3955], ["C", 0.8333, 0.1667, 0.3955], ["Si", 1.0, 0.5, 0.3566], ["Si", 0.1667, 0.8333, 0.3566], ["Si", 0.0, 0.0, 0.3566], ["Si", 0.1667, 0.3333, 0.3566], ["Si", 0.3333, 0.6667, 0.3566], ["Si", 0.3333, 0.1667, 0.3566], ["Si", 0.5, 0.5, 0.3566], ["Si", 0.6667, 0.8333, 0.3566], ["Si", 0.5, 1.0, 0.3566], ["Si", 0.6667, 0.3333, 0.3566], ["Si", 0.8333, 0.6667, 0.3566], ["Si", 0.8333, 0.1667, 0.3566], ["C", 0.1667, 0.6667, 0.3436], ["C", 0.3333, 0.0, 0.3436], ["C", 0.1667, 0.1667, 0.3436], ["C", 0.3333, 0.5, 0.3436], ["C", 0.5, 0.8333, 0.3436], ["C", 0.5, 0.3333, 0.3436], ["C", 0.6667, 0.6667, 0.3436], ["C", 0.8333, 0.0, 0.3436], ["C", 0.6667, 0.1667, 0.3436], ["C", 0.8333, 0.5, 0.3436], ["C", 0.0, 0.8333, 0.3436], ["C", 0.0, 0.3333, 0.3436], ["H", 0.1667, 0.6667, 0.3216], ["H", 0.3333, 0.0, 0.3216], ["H", 0.1667, 0.1667, 0.3216], ["H", 0.3333, 0.5, 0.3216], ["H", 0.5, 0.8333, 0.3216], ["H", 0.5, 0.3333, 0.3216], ["H", 0.6667, 0.6667, 0.3216], ["H", 0.8333, 0.0, 0.3216], ["H", 0.6667, 0.1667, 0.3216], ["H", 0.8333, 0.5, 0.3216], ["H", 0.0, 0.8333, 0.3216], ["H", 0.0, 0.3333, 0.3216], ["Si", 0.9995, 0.4978, 0.0009], ["Si", 0.1605, 0.8276, 0.9995], ["Si", 0.9999, 0.0047, 0.9986], ["Si", 0.1607, 0.3278, 0.9981], ["Si", 0.3348, 0.6677, 0.9987], ["Si", 0.334, 0.1654, 0.9998], ["Si", 0.4995, 0.4952, 0.9991], ["Si", 0.6717, 0.8296, 0.9995], ["Si", 0.5017, 0.9948, 0.9986], ["Si", 0.6671, 0.3316, 0.0011], ["Si", 0.8323, 0.6633, 0.0013], ["Si", 0.8332, 0.167, 0.001], ["C", 0.1675, 0.665, 0.0131], ["C", 0.3315, 0.9948, 0.0112], ["C", 0.1676, 0.1654, 0.0127], ["C", 0.3308, 0.4968, 0.0107], ["C", 0.5027, 0.8301, 0.0124], ["C", 0.4988, 0.3305, 0.0138], ["C", 0.6643, 0.6611, 0.013], ["C", 0.8321, 0.998, 0.0133], ["C", 0.6639, 0.1627, 0.0128], ["C", 0.8326, 0.4967, 0.0143], ["C", 0.9979, 0.8351, 0.0127], ["C", 0.9996, 0.3328, 0.0137], ["Si", 0.1675, 0.6668, 0.0516], ["Si", 0.3331, 0.9991, 0.0509], ["Si", 0.1671, 0.1669, 0.0513], ["Si", 0.3327, 0.4994, 0.0506], ["Si", 0.5011, 0.8332, 0.0512], ["Si", 0.5, 0.3334, 0.0519], ["Si", 0.6663, 0.6658, 0.0516], ["Si", 0.8334, 0.9997, 0.0516], ["Si", 0.6663, 0.1659, 0.0516], ["Si", 0.8334, 0.4995, 0.0522], ["Si", 0.0002, 0.8349, 0.0514], ["Si", 0.0008, 0.334, 0.0518], ["C", 0.1667, 0.5, 0.0646], ["C", 0.3333, 0.8333, 0.0646], ["C", 0.1667, 1.0, 0.0646], ["C", 0.3333, 0.3333, 0.0646], ["C", 0.5, 0.6667, 0.0646], ["C", 0.5, 0.1667, 0.0646], ["C", 0.6667, 0.5, 0.0646], ["C", 0.8333, 0.8333, 0.0646], ["C", 0.6667, 1.0, 0.0646], ["C", 0.8333, 0.3333, 0.0646], ["C", 0.0, 0.6667, 0.0646], ["C", 0.0, 0.1667, 0.0646], ["Si", 0.1667, 0.5, 0.1036], ["Si", 0.3333, 0.8333, 0.1036], ["Si", 0.1667, 1.0, 0.1036], ["Si", 0.3333, 0.3333, 0.1036], ["Si", 0.5, 0.6667, 0.1036], ["Si", 0.5, 0.1667, 0.1036], ["Si", 0.6667, 0.5, 0.1036], ["Si", 0.8333, 0.8333, 0.1036], ["Si", 0.6667, 1.0, 0.1036], ["Si", 0.8333, 0.3333, 0.1036], ["Si", 0.0, 0.6667, 0.1036], ["Si", 0.0, 0.1667, 0.1036], ["C", 0.1667, 0.6667, 0.1166], ["C", 0.3333, 0.0, 0.1166], ["C", 0.1667, 0.1667, 0.1166], ["C", 0.3333, 0.5, 0.1166], ["C", 0.5, 0.8333, 0.1166], ["C", 0.5, 0.3333, 0.1166], ["C", 0.6667, 0.6667, 0.1166], ["C", 0.8333, 0.0, 0.1166], ["C", 0.6667, 0.1667, 0.1166], ["C", 0.8333, 0.5, 0.1166], ["C", 0.0, 0.8333, 0.1166], ["C", 0.0, 0.3333, 0.1166], ["Si", 0.1667, 0.6667, 0.1554], ["Si", 0.3333, 0.0, 0.1554], ["Si", 0.1667, 0.1667, 0.1554], ["Si", 0.3333, 0.5, 0.1554], ["Si", 0.5, 0.8333, 0.1554], ["Si", 0.5, 0.3333, 0.1554], ["Si", 0.6667, 0.6667, 0.1554], ["Si", 0.8333, 0.0, 0.1554], ["Si", 0.6667, 0.1667, 0.1554], ["Si", 0.8333, 0.5, 0.1554], ["Si", 0.0, 0.8333, 0.1554], ["Si", 0.0, 0.3333, 0.1554], ["C", 1.0, 0.5, 0.1682], ["C", 0.1667, 0.8333, 0.1682], ["C", 0.0, 0.0, 0.1682], ["C", 0.1667, 0.3333, 0.1682], ["C", 0.3333, 0.6667, 0.1682], ["C", 0.3333, 0.1667, 0.1682], ["C", 0.5, 0.5, 0.1682], ["C", 0.6667, 0.8333, 0.1682], ["C", 0.5, 1.0, 0.1682], ["C", 0.6667, 0.3333, 0.1682], ["C", 0.8333, 0.6667, 0.1682], ["C", 0.8333, 0.1667, 0.1682], ["Si", 1.0, 0.5, 0.2072], ["Si", 0.1667, 0.8333, 0.2072], ["Si", 0.0, 0.0, 0.2072], ["Si", 0.1667, 0.3333, 0.2072], ["Si", 0.3333, 0.6667, 0.2072], ["Si", 0.3333, 0.1667, 0.2072], ["Si", 0.5, 0.5, 0.2072], ["Si", 0.6667, 0.8333, 0.2072], ["Si", 0.5, 1.0, 0.2072], ["Si", 0.6667, 0.3333, 0.2072], ["Si", 0.8333, 0.6667, 0.2072], ["Si", 0.8333, 0.1667, 0.2072], ["C", 0.1667, 0.6667, 0.2202], ["C", 0.3333, 0.0, 0.2202], ["C", 0.1667, 0.1667, 0.2202], ["C", 0.3333, 0.5, 0.2202], ["C", 0.5, 0.8333, 0.2202], ["C", 0.5, 0.3333, 0.2202], ["C", 0.6667, 0.6667, 0.2202], ["C", 0.8333, 0.0, 0.2202], ["C", 0.6667, 0.1667, 0.2202], ["C", 0.8333, 0.5, 0.2202], ["C", 0.0, 0.8333, 0.2202], ["C", 0.0, 0.3333, 0.2202], ["H", 0.1667, 0.6667, 0.2422], ["H", 0.3333, 0.0, 0.2422], ["H", 0.1667, 0.1667, 0.2422], ["H", 0.3333, 0.5, 0.2422], ["H", 0.5, 0.8333, 0.2422], ["H", 0.5, 0.3333, 0.2422], ["H", 0.6667, 0.6667, 0.2422], ["H", 0.8333, 0.0, 0.2422], ["H", 0.6667, 0.1667, 0.2422], ["H", 0.8333, 0.5, 0.2422], ["H", 0.0, 0.8333, 0.2422], ["H", 0.0, 0.3333, 0.2422], ["O", 0.8336, 0.1668, 0.5975], ["O", 0.2574, 0.9574, 0.7742], ["O", 0.783, 0.1919, 0.7446], ["Ge", 0.5356, 0.0031, 0.6644], ["O", 0.9546, 0.632, 0.9227], ["O", 0.6742, 0.3347, 0.873], ["O", 0.8328, 0.9573, 0.7333], ["Ge", 0.5075, 0.3259, 0.9522], ["O", 0.799, 0.0285, 0.7809], ["Si", 0.8573, 0.4737, 0.6186], ["O", 0.9987, 0.2086, 0.644], ["O", 0.8453, 0.6541, 0.9682], ["Ge", 0.565, 0.2024, 0.8968], ["Ge", 0.8789, 0.5887, 0.7159], ["O", 0.341, 0.6813, 0.9652], ["O", 0.7191, 0.3931, 0.7823], ["O", 0.4714, 0.2193, 0.8055], ["Ge", 0.4328, 0.8305, 0.9426], ["O", 0.1686, 0.1779, 0.68], ["Si", 0.8435, 0.0817, 0.85], ["O", 0.6052, 0.7157, 0.7092], ["O", 0.6149, 0.6984, 0.763], ["O", 0.537, 0.9958, 0.7894], ["Ge", 0.029, 0.5542, 0.8125], ["O", 0.0071, 0.6759, 0.7908], ["Si", 0.5951, 0.3925, 0.8035], ["O", 0.3044, 0.8467, 0.9238], ["O", 0.6869, 0.8117, 0.9667], ["O", 0.6738, 0.8317, 0.5973], ["O", 0.0836, 0.8773, 0.8999], ["O", 0.2918, 0.0349, 0.6942], ["Si", 0.2507, 0.9013, 0.8975], ["O", 0.0417, 0.8664, 0.6725], ["Ge", 0.1612, 0.5332, 0.715], ["O", 0.3384, 0.6678, 0.7219], ["O", 0.9783, 0.9814, 0.5977], ["O", 0.5537, 0.8003, 0.9228], ["O", 0.4718, 0.4951, 0.5975], ["O", 0.8137, 0.619, 0.6854], ["O", 0.8432, 0.6313, 0.8752], ["O", 0.5112, 0.1708, 0.7497], ["O", 0.4836, 0.0119, 0.5974], ["O", 0.3017, 0.443, 0.643], ["O", 0.6584, 0.3298, 0.9677], ["O", 0.8206, 0.0123, 0.9305], ["Si", 0.1504, 0.4035, 0.7736], ["Si", 0.7426, 0.024, 0.7493], ["Ge", 0.4569, 0.1986, 0.7018], ["O", 0.4938, 0.8546, 0.6846], ["O", 0.1082, 0.4108, 0.7419], ["O", 0.8463, 0.1758, 0.9682], ["Si", 0.2591, 0.8066, 0.8416], ["O", 0.516, 0.4809, 0.7944], ["Ge", 0.8235, 0.8266, 0.6107], ["O", 0.3503, 0.177, 0.9662], ["O", 0.9891, 0.5069, 0.5973], ["O", 0.5177, 0.7434, 0.8073], ["O", 0.3185, 0.5284, 0.7781], ["O", 0.1779, 0.8909, 0.8293], ["O", 0.3264, 0.6295, 0.5987], ["O", 0.9762, 0.1153, 0.8291], ["Ge", 0.7015, 0.295, 0.7518], ["Si", 0.9178, 0.7327, 0.9024], ["O", 0.1815, 0.3463, 0.596], ["O", 0.7481, 0.4112, 0.7241], ["Si", 0.972, 0.1637, 0.9501], ["O", 0.2288, 0.7856, 0.8738], ["O", 0.4303, 0.8984, 0.837], ["O", 0.5035, 0.4787, 0.9654], ["O", 0.5802, 0.1561, 0.685], ["Ge", 0.9723, 0.083, 0.7941], ["O", 0.2322, 0.0622, 0.6397], ["Si", 0.5495, 0.9048, 0.8158], ["O", 0.7079, 0.386, 0.599], ["Si", 0.7776, 0.4823, 0.8564], ["O", 0.5273, 0.3167, 0.9177], ["O", 0.7961, 0.7621, 0.9177], ["O", 0.9902, 0.9301, 0.7893], ["O", 0.9966, 0.0308, 0.9656], ["O", 0.1272, 0.7969, 0.9665], ["O", 0.6957, 0.04, 0.6473], ["Ge", 0.3269, 0.0068, 0.6163], ["O", 0.8618, 0.7085, 0.7383], ["O", 0.0343, 0.4216, 0.7928], ["O", 0.5074, 0.9826, 0.9651], ["O", 0.6984, 0.9975, 0.8317], ["O", 0.3813, 0.9383, 0.6447], ["Si", 0.3226, 0.4813, 0.6106], ["O", 0.9137, 0.6172, 0.6379], ["Ge", 0.1057, 0.8644, 0.796], ["Si", 0.7167, 0.8396, 0.9335], ["O", 0.8678, 0.2263, 0.8663], ["O", 0.8253, 0.6782, 0.5949], ["O", 0.8367, 0.3512, 0.6408], ["O", 0.8082, 0.7915, 0.6453], ["O", 0.9952, 0.247, 0.92], ["Si", 0.5026, 0.7893, 0.7135], ["O", 0.13, 0.4323, 0.6851], ["O", 0.6728, 0.4757, 0.8314], ["O", 0.9939, 0.5128, 0.9675], ["O", 0.6643, 0.1247, 0.9091], ["O", 0.9128, 0.4847, 0.8403], ["Si", 0.4911, 0.614, 0.7859], ["O", 0.3822, 0.0649, 0.8894], ["O", 0.2026, 0.6538, 0.8261], ["O", 0.5766, 0.9156, 0.7377], ["O", 0.3546, 0.1644, 0.5965], ["O", 0.8286, 0.9897, 0.8779], ["O", 0.0538, 0.6163, 0.7143], ["Ge", 0.8372, 0.1358, 0.8998], ["Si", 0.9838, 0.6488, 0.9548], ["Ge", 0.1528, 0.3152, 0.6633], ["O", 0.1268, 0.3016, 0.9656], ["Ge", 0.4364, 0.0803, 0.7819], ["O", 0.183, 0.8566, 0.5978], ["Si", 0.9009, 0.7247, 0.66], ["Ge", 0.8378, 0.193, 0.633], ["O", 0.1166, 0.238, 0.7791], ["Si", 0.1795, 0.0328, 0.6709], ["Ge", 0.7351, 0.7652, 0.7353]]}, "definitions": "The barrier for holes is the channel's valence edge less the insulator's, and that for electrons is the insulator's conduction edge less the channel's. By our own rule, the glass's valence edge passes over one filled level for every 20 anions, which in oxides usually puts it 0.2 to 0.7 eV under the highest, and with nitrogen can put it further. Its conduction edge passes over up to as many empty levels that are spread over fewer than ten atoms.", "run_times": ["r²SCAN and HSE06 on the channel's crystal (8 atoms): 8 s on 16 vCPUs (Intel Xeon).", "melt, quench and vibrations of the glass with PET-MAD, 6 runs (114 atoms): 1,034 to 2,218 s each on 4 vCPUs (AMD EPYC, Intel Xeon).", "r²SCAN relaxation of the glass in the DFT code, 6 runs (114 atoms): 96 to 491 s each on 16 vCPUs (AMD EPYC).", "levels of the glass in the DFT code, once with HSE06 and twice with dielectric-dependent PBE0, 6 runs (114 atoms): 272 to 315 s each on 16 vCPUs (AMD EPYC).", "melt and quench of the insulator on the channel with PET-MAD, 10 runs (288 atoms): 1,221 to 1,894 s each on 16 vCPUs (AMD EPYC, Intel Xeon).", "r²SCAN relaxation of the stack in the DFT code, 10 runs (384 atoms): 221 to 1,138 s each on 16 vCPUs (AMD EPYC, Intel Xeon)."]}